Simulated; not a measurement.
{"formula": "Mg3Ti2VN6", "space_group": "P-1", "property": "refractive index and optical absorption", "method": {"name": "r²SCAN by independent particles, moved to HSE06's gap, without excitons, local fields, phonons or spin–orbit coupling", "program": "dft", "known_error": "We have no test on magnets, and in our tests on 54 other crystals with direct gaps over 1.2 eV, it missed the refractive index measured below the gap by 3% on average."}, "notes": ["HSE06 can open a false gap in a magnetic chalcogenide, pnictide or intermetallic compound of V, Cr, Fe, Co or Ni that is really a metal, or make a real gap far too wide: in one of our tests three times the measured one.", "The onsets share the error of HSE06's gap. In our tests on 44 magnetic insulators of 3d metals, HSE06 missed the measured gap, mostly an edge of absorption, by 0.7 eV on average, and was usually too wide.", "The remaining notes are on the crystal's structure and ground state.", "r²SCAN can choose the wrong magnetic order, or give one to a crystal that really has none."], "caution": "Some of these results are doubtful; see the notes after them.", "values": {"refractive_index_at_long_wavelengths": 3.29, "electronic_permittivity": 10.8, "refractive_index_at_589_nm": 3.09, "refractive_index_at_589_nm_by_polarisation": {"at 25° from c": 2.52, "at 43° from a": 3.21, "at 48° from a": 3.46}, "birefringence_at_long_wavelengths": 0.986, "birefringence_at_589_nm": 0.936, "abbe_number": null, "onset_of_direct_absorption_at_1_per_μm_eV": 1.46, "onset_above_band_gap_eV": 0.07, "onset_of_direct_absorption_at_10_per_μm_eV": 1.46, "direct_absorption_at_589_nm_per_μm": 8.4, "efficiency_of_an_ideal_solar_cell_0.5_μm_thick_by_direct_absorption_percent": 30.7}, "structure": {"cell": {"a": 5.99, "b": 6.065, "c": 6.766, "alpha": 104.03, "beta": 102.89, "gamma": 90.09}, "sites": [["Mg", "2i", 0.0769, 0.33, 0.3273], ["Mg", "2i", 0.2516, 0.0048, 0.0035], ["Mg", "2i", 0.4132, 0.6646, 0.6613], ["Ti", "2i", 0.0761, 0.8199, 0.3136], ["Ti", "2i", 0.4001, 0.1566, 0.6552], ["V", "2i", 0.274, 0.5135, 0.01], ["N", "2i", 0.0075, 0.7408, 0.0109], ["N", "2i", 0.1681, 0.4047, 0.6745], ["N", "2i", 0.1703, 0.9326, 0.6646], ["N", "2i", 0.3272, 0.5868, 0.3156], ["N", "2i", 0.3375, 0.0759, 0.3445], ["N", "2i", 0.4961, 0.734, 0.002]], "relaxed_in": "r²SCAN", "starting_structure": "a calculated one, made by putting other elements into a structure from the Materials Project or the Crystallography Open Database and relaxing it with the learned potential PET-OMat"}, "ground_state": {"method": "r²SCAN", "program": "dft", "energy_above_hull_meV_per_atom": 20, "magnetic_order": "antiferromagnetic"}, "notes_on_the_results": {"notes": ["Every transition is moved up by 1.26 eV, which makes the least direct gap 1.46 eV, as in HSE06. The band gap in HSE06 is 1.39 eV, and without phonons nothing is absorbed between the two.", "The transition across r²SCAN's least direct gap is weak: its Kane energy 2|p|²/m is 0.12 eV, as a mean over polarisations. The first transition at that point whose mean Kane energy is 1 eV or more lies 2.22 eV higher. But absorption is strong just above that gap, so the transition across the least direct gap doesn't describe the edge.", "Some polarisation reaches 1 per μm at 1.46 eV, and at 1.59 eV all of them do, a spread of 0.13 eV. The first polarisation lies at 33° from c and the last at 44° from b, 85° apart.", "Up to 8 eV, the mean ε₂, smoothed by 0.1 eV, has peaks of 12 at 1.6 eV, 7.3 at 2.5 eV, 11 at 4.2 eV and 10 at 7.3 eV.", "Light of 589 nm lies above the direct gap, so the index there is the real part of a complex one, which we haven't tested and which can change fast with the wavelength. The mean index doesn't rise from 656 nm to 486, where it is 2.78 and 2.76, so it has no Abbe number.", "Sunlight (AM1.5G) offers 33.1 mA/cm² above the band gap of 1.39 eV, of which a film 500 nm thick on a mirror, with no reflection at its front, absorbs 30.5 by direct transitions. With only the radiative loss of a perfect absorber with that gap, a film's efficiency would be 30.7%. That is as uncertain as the absorption near the edge.", "The shift exceeds the gap that it corrects, so the strength of the absorption near the edge is uncertain. Where that absorption is strong, the index is uncertain too, even at long wavelengths. In a magnet one shift for all transitions is crude, and those within an ion's own shell, which colour many such crystals, are missing.", "The remaining notes are on the crystal's structure and ground state.", "The crystal's relaxation began in space group C2/m with 12 atoms in the primitive cell, and didn't keep that symmetry.", "Calculated moments can open a gap as narrow as this crystal's in one that is really a metal, as r²SCAN's do in TaSe₂, though a real gap may also be wider."]}, "run_times": {"this_property": ["HSE06 single point with band energies (48 atoms, 3×3×3 k-mesh, bands at 10 k-points, spin-polarised): 2.3 min on 32 vCPUs (AMD EPYC).", "r²SCAN single point with independent-particle optics (48 atoms, 240 k-points, 120-point k-mesh for the optics, 368 bands, k·p interpolation between the k-points, spin-polarised): 6.5 min on 16 vCPUs (AMD EPYC).", "r²SCAN single point with independent-particle optics (48 atoms, 240 k-points, 1 k-point for the optics, 113 empty bands, spin-polarised): 6.2 min on 16 vCPUs (AMD EPYC).", "Together these used 4.6 vCPU-hours."]}}